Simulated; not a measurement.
{"formula": "RbTlIn2Br4", "space_group": "P2/m", "property": "effective masses", "method": {"name": "r²SCAN+rVV10 without spin–orbit coupling or phonons, as the bare bands' conductivity masses, averaged over each edge's carriers at 300 K", "program": "The DFT code and BoltzTraP2 26.3.1", "known_error": "Without spin–orbit coupling, masses in compounds of Tl, Pb, Bi, Po or At can be far off, and in our tests on two lead chalcogenides were about four times the measured ones or more."}, "notes": ["A carrier's mass is the harmonic mean over directions.", "The distance to the next band is the least at one k-point, among the states within 0.1 eV of the edge.", "Spin–orbit coupling on its heavy atoms can change the masses markedly.", "Coordinates of k are in the reciprocal axes of the conventional cell.", "The remaining notes are on the crystal's structure and ground state.", "Without spin–orbit coupling, the gap in r²SCAN+rVV10 of a halide of Tl or Pb is typically about 10% too narrow.", "With spin–orbit coupling a gap in r²SCAN+rVV10 is usually too narrow, so it needn't be nearer the real one than the gap without."], "values": {"electron_mass_mₑ": 0.37, "electron_masses_by_direction_mₑ": {"along [101]": 0.28, "along b": 0.28, "along [10−1]": 1.0}, "electron_density_of_states_mass_mₑ": 0.57, "effective_density_of_conduction_states_at_300_K_per_cm3": 1.1e+19, "conduction_bottom_at": "Γ", "distance_to_the_next_conduction_band_eV": 0.26, "hole_mass_mₑ": 0.4, "hole_masses_by_direction_mₑ": {"at 12° from a": 0.39, "across that direction": 0.4}, "hole_density_of_states_mass_mₑ": 0.49, "effective_density_of_valence_states_at_300_K_per_cm3": 8.5e+18, "valence_top_at": "zone-boundary point k = (0.5, 0.5, −0.5)", "distance_to_the_next_valence_band_eV": 0.56}, "structure": {"cell": {"a": 8.121, "b": 4.706, "c": 8.143, "beta": 109.53}, "sites": [["Rb", "1a", 0, 0, 0], ["Tl", "1f", 0, 0.5, 0.5], ["In", "1e", 0.5, 0.5, 0], ["In", "1g", 0.5, 0, 0.5], ["Br", "2m", 0.2538, 0, 0.7492], ["Br", "2n", 0.2561, 0.5, 0.2543]], "relaxed_in": "r²SCAN+rVV10", "starting_structure": "a calculated one from the Alexandria database"}, "ground_state": {"method": "r²SCAN+rVV10", "program": "dft", "energy_above_hull_meV_per_atom": 62, "magnetic_order": "none"}, "run_times": {"this_property": ["r²SCAN+rVV10 single point with band energies, 6 runs (8 atoms, 32 k-points): from 3 s (bands at 63 k-points) to 14 s (bands at 256 k-points) on 16 vCPUs, summing to 51 s.", "BoltzTraP2, band interpolation and Boltzmann transport (8 atoms, 4 bands, 603 irreducible k-points): 25 s on 4 vCPUs (AMD EPYC).", "Together these used 15 vCPU-minutes."]}}